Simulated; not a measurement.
{"formula": "CsCaHCl2", "space_group": "P4/mmm", "property": "Bader charges", "method": {"name": "r²SCAN+rVV10, with Bader's analysis of the density", "program": "our DFT code", "known_error": "In our tests on over 100 crystals, our DFT code's and VASP's mean charges of an element differed by 0.01 e in the median, and by about 0.3 e at most, in perchlorates, where our DFT code's match a calculation with all the electrons."}, "notes": ["A Bader charge is not an oxidation state: in a salt it's usually smaller, and in an alloy it also counts how the atoms share the space.", "Our own script averages the atoms' charges, and gives any maximum of the density on a bond between two like atoms of a non-metal or metalloid to those atoms.", "The remaining notes are on the crystal's structure and ground state.", "The gap in r²SCAN+rVV10 is typically 20 to 30% too narrow, by our tests."], "structure": {"cell": {"a": 5.488, "c": 4.457}, "sites": [["Cs", "1a", 0, 0, 0], ["Ca", "1d", 0.5, 0.5, 0.5], ["H", "1c", 0.5, 0.5, 0], ["Cl", "2e", 0, 0.5, 0.5]], "relaxed_in": "r²SCAN+rVV10", "starting_structure": "a calculated one from the Alexandria database"}, "values": {"mean_charges_e": {"Cs": 0.85, "Ca": 1.57, "H": -0.75, "Cl": -0.84}, "mean_basin_volumes_Å3": {"Cs": 36.4, "Ca": 13.7, "H": 18.2, "Cl": 33.0}}, "ground_state": {"method": "r²SCAN+rVV10", "program": "our DFT code", "energy_above_hull_meV_per_atom": 49, "magnetic_order": "none"}, "run_times": {"this_property": ["Our DFT code, r²SCAN+rVV10 single point with Bader charges (5 atoms, 300 k-points): 9 s on 4 vCPUs (Intel Xeon)."]}}